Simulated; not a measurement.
{"formula": "Sn2Ta2O7", "space_group": "Fd-3m", "property": "electric field gradients and quadrupole couplings", "method": {"name": "r²SCAN", "program": "dft", "known_error": "In our tests on 74 crystals, 83 quadrupole couplings of various elements lay typically 10% from the measured ones, and within 25% four times in five, though small ones can be far off."}, "notes": ["The gradients are for atoms at rest. Vzz is the tensor's principal value of largest size. A coupling is the size of eQVzz/h, for the isotope's tabulated quadrupole moment Q (Stone, IAEA, INDC(NDS)-0833, 2021). A site's number counts its element's sites in the structure's order.", "Spin–orbit coupling is left out, which can move the gradients at and beside Sn and Ta. In our tests it moved some heavy elements' by next to nothing, and Bi's in Bi₂Se₃ by over half.", "The remaining notes are on the crystal's structure and ground state.", "The gap in r²SCAN is typically 20 to 30% too narrow, by our tests."], "structure": {"origin_choice": 2, "cell": {"a": 10.629}, "sites": [["Sn", "16c", 0, 0, 0], ["Ta", "16d", 0.5, 0.5, 0.5], ["O", "8a", 0.125, 0.125, 0.125], ["O", "48f", 0.4377, 0.125, 0.125]], "relaxed_in": "r²SCAN", "starting_structure": "a calculated one from the Materials Project"}, "values": {"sites": {"Sn": {"Vzz_1e21_V_per_m2": -24.9, "asymmetry": 0.0}, "Ta": {"Vzz_1e21_V_per_m2": -2.34, "asymmetry": 0.0, "isotope": "181Ta", "quadrupole_coupling_size_MHz": 179, "highest_NQR_line_MHz": 38.4}, "O1": {"Vzz_1e21_V_per_m2": 0.0}, "O2": {"Vzz_1e21_V_per_m2": 0.66, "asymmetry": 0.14, "Vzz_axis": "along ⟨110⟩", "isotope": "17O", "quadrupole_coupling_size_MHz": 0.411, "highest_NQR_line_MHz": 0.123}}}, "ground_state": {"method": "r²SCAN", "program": "dft", "energy_above_hull_meV_per_atom": 137, "magnetic_order": "none"}, "notes_on_the_results": {"notes": ["By Löwdin's projections, O2's p orbital along the axis of Vzz holds 1.64 electrons, and the two across it 1.66 each on average. These counts move charge from anions to cations, so they compare only between sites with like neighbours, and to about 0.03 electron. In our tests an imbalance of under 0.2 electron followed the gradient poorly."]}, "run_times": {"this_property": ["r²SCAN single point with electric field gradients (22 atoms, 5×5×5 k-mesh): 8 s on 4 vCPUs (AMD EPYC).", "r²SCAN single point (22 atoms, 5×5×5 k-mesh): 9 s on 4 vCPUs (AMD EPYC).", "Together these used 68 vCPU-seconds."]}}